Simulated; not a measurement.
{"subject": "BAs with Ge on 1.56% of the B sites (5.7×10²⁰ cm⁻³)", "series": ["Dopants on 1.56% of the B sites of BAs (5.7×10²⁰ cm⁻³)", "Ge on B in BAs"], "host": {"name": "BAs", "space_group": "F-43m", "conventional_vectors_ang": {"a": [4.784, 0.0, 0.0], "b": [0.0, 4.784, 0.0], "c": [0.0, 0.0, 4.784]}, "about": "Its lattice was relaxed beforehand in our DFT code, with r²SCAN.", "conduction_edge_at": "0.80 of the way from Γ to X", "valence_edge_at": "Γ"}, "cell": {"about": "One neutral dopant in a periodic cell with the undoped lattice, so the dopants form an ordered array, all of them substitutional, with no pairs, clusters or compensating defects. It doesn't show whether so much can be dissolved, or how much of it would be active in a real sample. In particular, one neutral dopant can't form a negative DX centre by taking another's electron.", "formula": "B63As64Ge", "nearest_dopants_apart_ang": 13.5, "vectors_ang": [[0.0, 9.569, 9.569], [9.569, 0.0, 9.569], [9.569, 9.569, 0.0]]}, "structure": {"method": "r²SCAN in VASP 6.6.1 (our patched build), on a k-mesh of 3×3×3, through Γ, with our own optimiser. PBEsol first relaxed 6 starts with no symmetry in a cell of 64 atoms: the dopant on its site, with its neighbours moved out or in, with a bond broken in either of two ways, and shaken. r²SCAN then relaxed the lowest few there, each with the symmetry that it nearly had, and the best once more with no symmetry and a bond stretched. The lowest, and up to three others that might be lower at this concentration, were then relaxed in this cell. A form with less symmetry is taken only if it's lower by about 0.03 eV. In r²SCAN, a dopant whose valence differs from the replaced atom's began with a moment, and unless one is given lost it, or was lower without it. A hybrid's own relaxation, which wasn't run, might trap a carrier that this leaves free.", "site": "B site, beside 4 As", "point_group": "-43m", "keeps_the_site's_symmetry": true, "dopant's_move_ang": 0.0, "bonds_ang": ["As 2.314", "As 2.314", "As 2.314", "As 2.314"], "the_replaced_atom's_bonds_ang": ["As 2.072", "As 2.072", "As 2.072", "As 2.072"], "atoms_near_the_dopant_ang": ["Ge 0.000 0.000 0.000", "As 1.336 -1.336 -1.336", "As -1.336 -1.336 1.336", "As 1.336 1.336 1.336", "As -1.336 1.336 -1.336", "B 2.431 2.431 -0.006", "B -2.431 -2.431 -0.006", "B 2.431 -0.006 2.431", "B 0.006 -2.431 2.431", "B -2.431 -0.006 -2.431", "B 0.006 2.431 -2.431", "B -0.006 2.431 2.431", "B -2.431 0.006 2.431", "B -2.431 2.431 0.006", "B -0.006 -2.431 -2.431", "B 2.431 0.006 -2.431", "B 2.431 -2.431 0.006", "As -1.196 1.196 3.597", "As -3.597 1.196 1.196", "As -1.196 3.597 1.196", "As -1.196 -3.597 -1.196", "As 3.597 1.196 -1.196", "As 1.196 -3.597 1.196", "As 3.597 -1.196 1.196", "As -1.196 -1.196 -3.597", "As 1.196 1.196 -3.597", "As 1.196 -1.196 3.597", "As -3.597 -1.196 -1.196", "As 1.196 3.597 -1.196"]}, "lattice_strain": {"method": "r²SCAN in VASP 6.6.1 (our patched build): the doped cell's stress, less the undoped cell's and corrected for the plane waves' cutoff and the forces left on its atoms, over the host's stiffness. This is the strain that would free the cell, to first order, averaged over the dopant's orientations. It includes the free carriers' own effect. The bands below are at the undoped lattice, and the gap's further change is the undoped host's under this strain, in r²SCAN.", "known_error": "Against measured lattices, for 17 dopants in Si, Ge, diamond, GaAs, GaSb and two oxides, the median error in the strain over the dopants' density was 0.25 Å³, or 9%, with every sign right, which passed our check. In those oxides, Nb's in SrTiO₃ was 1% too large, and Sn's in In₂O₃ 37% too small. It has no layered host.", "mean_linear_strain_percent": 0.295, "linear_strain_over_the_dopants'_density_ang3": 5.17, "gap's_further_change_eV": 0.009}, "bands": {"method": "Each method is a self-consistent run in VASP 6.6.1 (our patched build) on the structure above, with a Gaussian smearing of 0.08 eV and no spin–orbit coupling. Our own script unfolds its orbitals by projecting them on the host's Bloch states. A doped cell's band edge is where most of the weight of the host's edge state has gone, so the dopant's own states may lie in the gap beyond it. Where the dopant splits degenerate states, an edge or valley is the mean of those that fold onto one k-point of the cell. Changes are from the same cell with no dopant, and an edge's own shift is against the mean potential at the cores of the host's atoms beyond the dopant's neighbours. A share on an atom is that of the weight within all the atoms' spheres. Carriers count as free where over half of their orbital (or 35%, if that gives a whole number of them) lies on the host's few states nearest the edge, or nearly all on its nearest dozen, and the edge itself holds some. Two filled orbitals that share one such state evenly count as one. The plane waves reach 430 eV, with the PAW files As_GW, B_GW and Ge_d_GW. The undoped host's Fermi surface for that many carriers comes from fine k-meshes of its primitive cell, in the same method, at 0 K, and gives the rigid bands' values. The unfolded band's shift and slope at 2 pairs of k-points then give the values with the dopant, and those with the same carriers in a uniform background in its place. Those points lie away from the array's Bragg planes, on HSE06's surface for the nearest of 0.5, 1, 2 or 3 carriers in the cell. An ordered array also slows an orbital just by mixing in the host's states that it folds nearby, as a random alloy wouldn't. So the slope is divided by that which the same mixture of up to 14 of the nearest would have in the rigid bands. The Fermi level and the edges keep the array's repulsion between those states, except among nearly level ones, whose mean is taken. The optical mass is ne²/ε₀ωp², with ωp unscreened, so a measured plasma edge lies lower by about √ε∞. It has no enhancement by phonons. None of these functionals has the carriers' dynamical screening, which narrows a real doped crystal's gap, and only the hybrid has part of their exchange. The array folds host states near the conduction edge onto each other, and the dopant's self-consistent potential mixes them. The scattering potential is the root-mean-square matrix element between those that first become nearly level, about 0.01 eV from the edge and 0.66 Å⁻¹ apart, times the cell's volume. Where a second band is nearly level at the same wavevector, the mean includes the element with it too, which may be zero by symmetry. In the Born approximation the rate of scattering between them goes as its square. It isn't a mobility, and says nothing of scattering between other states. It's left out where the dopant mixes them strongly with further levels.", "known_error": "The masses missed our check against measured plasma energies: for 10 pairs of host and dopant, HSE06's median error was 32%, and the meta-GGAs' 19 to 34%. In HSE06, Mo in In₂O₃ got no mass, and counts as a miss. P in Ge was within 1%, Sn in In₂O₃ about 10% too light, C in GaAs 45% too heavy, and Nb in SrTiO₃ 65% too light. Two labs' masses for Al in ZnO themselves differ by a factor of 1.8. The rise of the absorption edge, or of the Fermi level over the valence edge, missed our check: for 10 donors in oxides and GaN, HSE06's was always above the measured one, by a median of 0.24 eV, or 82%, and the meta-GGAs' by 0.23 to 0.29 eV. It had the right order in 39 of the 41 pairs of one lab's samples that differ by over 0.05 eV. The gap's narrowing by carriers missed our check: for Si in β-Ga₂O₃ and Zn in GaAs, HSE06 gave only about 12% of that inferred from measurements, and the meta-GGAs about 5%. In our tests on F in ZnO and Al in Si, a cutoff of 620 eV with finer grids moved the meta-GGAs' change of gap, Fermi level and mass by at most 1%. For Al in 54 atoms of Si, a finer k-mesh moved HSE06's by 3%, 1% and under 1%. The array's shape matters. For 147 dopants in two shapes of cell, scaled to one concentration, r²SCAN's change of gap differed by a median of 0.012 eV (28% of it), and for one in ten by over 0.04 eV, or more than its own size. Between two shapes of cell, for 120 donors and acceptors in r²SCAN, the dopant's effect on the Fermi level differed by a median of 0.006 eV (2% of its depth), and for one in ten by over 0.04 eV (9%). Its effect on the mass differed by under 4% of the mass for nine in ten.", "HSE06, a screened hybrid": {"k_mesh": "2×2×2, through Γ", "spin": "It was run without spin.", "outcome": "Each dopant gives 1 free electron to the host's conduction band, or 5.7×10²⁰ cm⁻³.", "undoped_gap_eV": 1.826, "gap_change_eV": -0.063, "conduction_edge": {"shift_eV": -0.082, "weight_kept_percent": 98, "on_the_dopant_percent": 3.2}, "valence_edge": {"shift_eV": -0.019, "weight_kept_percent": 99, "on_the_dopant_percent": 0.9}, "free_electrons": {"with_the_dopant": {"fermi_level_above_the_conduction_edge_eV": 0.172, "fermi_level_above_the_valence_edge_eV": 1.935, "optical_mass_in_electron_masses": 0.324, "unscreened_plasma_energy_eV": 1.56}, "undoped_in_a_uniform_background": {"gap_change_eV": -0.019, "fermi_level_above_the_conduction_edge_eV": 0.206, "optical_mass_in_electron_masses": 0.32, "unscreened_plasma_energy_eV": 1.57}, "undoped_with_rigid_bands": {"fermi_level_above_the_conduction_edge_eV": 0.205, "optical_mass_in_electron_masses": 0.322, "unscreened_plasma_energy_eV": 1.56, "states_at_the_fermi_level_per_eV_cm3": 4.5e+21}}, "band_at_the_fermi_surface": {"slope_over_the_undoped_band's": 0.99, "at_each_pair_of_k_points": [0.98, 1.0], "with_only_the_seven_nearest_put_down_to_the_array": 0.96, "with_the_array's_own_slowing": 0.77, "weight_kept_percent": 76, "on_the_dopant_percent": 6.8, "mostly_in_its_shell": "s", "on_the_replaced_atom_when_undoped_percent": 0.7}, "scattering_potential_for_electrons_eV_ang3": 10.0}, "r²SCAN, a meta-GGA": {"k_mesh": "6×6×6, through Γ", "spin": "It was run without spin.", "outcome": "Each dopant gives 1 free electron to the host's conduction band, or 5.7×10²⁰ cm⁻³.", "undoped_gap_eV": 1.368, "gap_change_eV": -0.046, "conduction_edge": {"shift_eV": -0.065, "weight_kept_percent": 98, "on_the_dopant_percent": 3.0}, "valence_edge": {"shift_eV": -0.019, "weight_kept_percent": 99, "on_the_dopant_percent": 0.9}, "free_electrons": {"with_the_dopant": {"fermi_level_above_the_conduction_edge_eV": 0.168, "fermi_level_above_the_valence_edge_eV": 1.49, "optical_mass_in_electron_masses": 0.332, "unscreened_plasma_energy_eV": 1.54}, "undoped_in_a_uniform_background": {"gap_change_eV": -0.005, "fermi_level_above_the_conduction_edge_eV": 0.199, "optical_mass_in_electron_masses": 0.327, "unscreened_plasma_energy_eV": 1.55}, "undoped_with_rigid_bands": {"fermi_level_above_the_conduction_edge_eV": 0.199, "optical_mass_in_electron_masses": 0.327, "unscreened_plasma_energy_eV": 1.55, "states_at_the_fermi_level_per_eV_cm3": 4.6e+21}, "rigid_bands'_change_with_spin_orbit_coupling": {"fermi_level's_depth_eV": -0.001, "optical_mass_percent": 0}}, "band_at_the_fermi_surface": {"slope_over_the_undoped_band's": 0.99, "at_each_pair_of_k_points": [0.97, 1.0], "with_only_the_seven_nearest_put_down_to_the_array": 0.96, "with_the_array's_own_slowing": 0.77, "weight_kept_percent": 76, "on_the_dopant_percent": 6.5, "mostly_in_its_shell": "s", "on_the_replaced_atom_when_undoped_percent": 0.7}, "scattering_potential_for_electrons_eV_ang3": 10.0}, "TASK, a meta-GGA made for band gaps": {"k_mesh": "6×6×6, through Γ", "spin": "It was run without spin.", "outcome": "Each dopant gives 1 free electron to the host's conduction band, or 5.7×10²⁰ cm⁻³.", "undoped_gap_eV": 1.579, "gap_change_eV": -0.053, "conduction_edge": {"shift_eV": -0.072, "weight_kept_percent": 98, "on_the_dopant_percent": 3.2}, "valence_edge": {"shift_eV": -0.019, "weight_kept_percent": 99, "on_the_dopant_percent": 0.9}, "free_electrons": {"with_the_dopant": {"fermi_level_above_the_conduction_edge_eV": 0.164, "fermi_level_above_the_valence_edge_eV": 1.69, "optical_mass_in_electron_masses": 0.313, "unscreened_plasma_energy_eV": 1.58}, "undoped_in_a_uniform_background": {"gap_change_eV": -0.01, "fermi_level_above_the_conduction_edge_eV": 0.205, "optical_mass_in_electron_masses": 0.31, "unscreened_plasma_energy_eV": 1.59}, "undoped_with_rigid_bands": {"fermi_level_above_the_conduction_edge_eV": 0.205, "optical_mass_in_electron_masses": 0.31, "unscreened_plasma_energy_eV": 1.59, "states_at_the_fermi_level_per_eV_cm3": 4.4e+21}}, "band_at_the_fermi_surface": {"slope_over_the_undoped_band's": 0.99, "at_each_pair_of_k_points": [0.98, 1.0], "with_only_the_seven_nearest_put_down_to_the_array": 0.95, "with_the_array's_own_slowing": 0.73, "weight_kept_percent": 70, "on_the_dopant_percent": 7.3, "mostly_in_its_shell": "s", "on_the_replaced_atom_when_undoped_percent": 0.7}, "scattering_potential_for_electrons_eV_ang3": 14.0, "notes": ["The mass with the dopant is rough, and may change much with the cell, since the band keeps only 70% of its weight at the sampled k-points."]}, "LAK, a meta-GGA made for gaps and bonding": {"k_mesh": "6×6×6, through Γ", "spin": "It was run without spin.", "outcome": "Each dopant gives 1 free electron to the host's conduction band, or 5.7×10²⁰ cm⁻³.", "undoped_gap_eV": 1.719, "gap_change_eV": -0.05, "conduction_edge": {"shift_eV": -0.068, "weight_kept_percent": 98, "on_the_dopant_percent": 3.2}, "valence_edge": {"shift_eV": -0.018, "weight_kept_percent": 99, "on_the_dopant_percent": 0.9}, "free_electrons": {"with_the_dopant": {"fermi_level_above_the_conduction_edge_eV": 0.155, "fermi_level_above_the_valence_edge_eV": 1.824, "optical_mass_in_electron_masses": 0.337, "unscreened_plasma_energy_eV": 1.53}, "undoped_in_a_uniform_background": {"gap_change_eV": -0.004, "fermi_level_above_the_conduction_edge_eV": 0.192, "optical_mass_in_electron_masses": 0.333, "unscreened_plasma_energy_eV": 1.54}, "undoped_with_rigid_bands": {"fermi_level_above_the_conduction_edge_eV": 0.193, "optical_mass_in_electron_masses": 0.333, "unscreened_plasma_energy_eV": 1.54, "states_at_the_fermi_level_per_eV_cm3": 4.7e+21}}, "band_at_the_fermi_surface": {"slope_over_the_undoped_band's": 0.99, "at_each_pair_of_k_points": [0.98, 1.0], "with_only_the_seven_nearest_put_down_to_the_array": 0.96, "with_the_array's_own_slowing": 0.74, "weight_kept_percent": 71, "on_the_dopant_percent": 6.9, "mostly_in_its_shell": "s", "on_the_replaced_atom_when_undoped_percent": 0.7}, "scattering_potential_for_electrons_eV_ang3": 11.0}, "agreement": "The methods agree on the number of free carriers. At the undoped lattice the gap narrows in HSE06, r²SCAN, TASK and LAK. Against the rigid bands', the optical mass changes by no more than 8% in HSE06, r²SCAN, TASK and LAK."}, "run_times": ["PBEsol relaxation of a doped cell in VASP, 6 runs (64 atoms): 155 to 308 s each on 8 vCPUs (AMD EPYC, Intel Xeon).", "r²SCAN relaxation of a doped cell in VASP (64 atoms): 377 s on 16 vCPUs (AMD EPYC).", "r²SCAN relaxation of a doped cell in VASP, 2 runs (64 to 128 atoms): 579 to 812 s each on 32 vCPUs (AMD EPYC, Intel Xeon).", "r²SCAN bands of the doped cell in VASP (128 atoms): 1,742 s on 32 vCPUs (Intel Xeon).", "r²SCAN stress of the doped cell in VASP (128 atoms): 2,967 s on 32 vCPUs (AMD EPYC).", "r²SCAN stress of the undoped cell in VASP (128 atoms): 2,376 s on 32 vCPUs (Intel Xeon).", "r²SCAN bands of the undoped cell in VASP (128 atoms): 1,632 s on 32 vCPUs (AMD EPYC).", "r²SCAN bands of the undoped cell with carriers in a uniform background in VASP (128 atoms): 2,037 s on 32 vCPUs (AMD EPYC).", "TASK bands of the doped cell in VASP (128 atoms): 2,335 s on 32 vCPUs (AMD EPYC).", "TASK bands of the undoped cell in VASP (128 atoms): 1,777 s on 32 vCPUs (AMD EPYC).", "TASK bands of the undoped cell with carriers in a uniform background in VASP (128 atoms): 1,815 s on 32 vCPUs (AMD EPYC).", "LAK bands of the doped cell in VASP (128 atoms): 1,521 s on 32 vCPUs (Intel Xeon).", "LAK bands of the undoped cell in VASP (128 atoms): 1,614 s on 32 vCPUs (AMD EPYC).", "LAK bands of the undoped cell with carriers in a uniform background in VASP (128 atoms): 3,373 s on 32 vCPUs (AMD EPYC).", "HSE06 bands of the doped cell in VASP (128 atoms): 6,661 s on 32 vCPUs (AMD EPYC).", "HSE06 bands of the undoped cell in VASP (128 atoms): 9,237 s on 32 vCPUs (AMD EPYC).", "HSE06 bands of the undoped cell with carriers in a uniform background in VASP (128 atoms): 7,546 s on 32 vCPUs (AMD EPYC)."]}